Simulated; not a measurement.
{"material": "Pm-3m YMg(100) on P-6m2 WN(10-10)", "family": "joints between two conductors", "design": {"substrate": "WN", "film": "YMg", "fit": 1}, "method": "One abrupt interface between two stoichiometric slabs in vacuum, at 0 K, with the film strained to the substrate. Indices are on the axes of each space group's standard setting. Each crystal was relaxed beforehand in r²SCAN+rVV10 in VASP. The learned potential PET-MAD ranked its faces and endings, and with D3 chose the arrangement, and but for magnetic metals and some other magnets set the film's thinning and inner displacements and each slab's far face, which DFT holds as they are. r²SCAN+rVV10 in our DFT code (PAW, 480 eV, dipole correction) relaxed up to 6 Å on each side of the interface, and the same atoms of each slab alone, for up to three pairs of endings. The values are those of the pair with the highest work of separation less the cost of its two cuts, which is the potential's less what the bare slabs gain in DFT.", "check_against_measurements": {"summary": "The works were compared with published values for 30 pairs. The 6 pairs of solid elements, whose values rest on estimated surface energies, were 0.27 J/m² off (root mean square), but the 24 of a metal on a carbide, nitride or boride, mostly measured as liquid drops and then raised by 28% (the median by which the solid metals' calculated surface energies exceed their liquids' measured surface tensions), were 1.3 J/m² too high on average, and their differences hardly beat predicting none (1.15 against 1.26 J/m²). The work functions of 41 faces, nearly all of elements, were 0.31 eV off, and 0.11 eV too low on average. Works between other compounds, and the distance, are unchecked. About a fifth of the library was added after this comparison: most of its magnets, ordered alloys and semimetals, every crystal of over 24 atoms, and those with Pr, Nd or a noble gas.", "properties": {"work of separation": {"bar": "missed, with an error in a change of 1.18 J/m², against a bar of 0.45 and 1.44 for predicting no change", "least_change_taken_as_resolved": "1.45 J/m²"}, "contact potential": {"bar": "missed, with an error in a change of 0.41 eV, against a bar of 0.30 and 0.82 for predicting no change", "least_change_taken_as_resolved": "0.45 eV"}}}, "warnings": ["Nothing tests how far the two crystals would react in time, or whether this interface could be grown. Other faces, endings or oxygen contents can give very different values."], "substrate": {"formula": "WN", "space_group": "P-6m2", "lattice_lengths_A": [2.845, 2.845, 2.888], "face": "(10-10)", "cells_in_the_ending": 1, "outer_planes_before_relaxing": "N, W at 0.8 Å, N at 2.5 Å", "on_the_relaxed_bare_face": "each element's outermost atom lies at a depth of 0.0 Å for N and 0.7 Å for W", "bare_work_function_eV": 5.09}, "film": {"formula": "YMg", "space_group": "Pm-3m", "lattice_lengths_A": [3.802, 3.802, 3.802], "face": "(100)", "cells_in_the_ending": 1, "outer_planes_before_relaxing": "Y, Mg at 1.9 Å", "on_the_relaxed_bare_face": "each element's outermost atom lies at a depth of 0.0 Å for Y and 1.8 Å for Mg", "note": "The lattice lengths are the unstrained crystal's, and the bare levels the strained film's.", "bare_work_function_eV": 3.02}, "fit": "5 cells of YMg(100) on 9 of WN(10-10), with [02-1] along [1-210], in 73.9 Å² and 130 atoms; the film is strained by +1.9% and +0.4% in the plane and −1.2% along its normal", "values": {"work_of_separation_J_per_m2": 3.08, "shortest_distance_across_A": 2.15, "contact_potential_eV": -2.07}, "standard_errors": {}, "definitions": {"work_of_separation_J_per_m2": "The energy to part the interface into two relaxed slabs, with the film still strained.", "shortest_distance_across_A": "The shortest distance between an atom of the substrate and one of the film.", "contact_potential_eV": "The film's work function less the substrate's, on the bare faces that join."}, "search": ["the learned potential PET-MAD, with D3's dispersion, relaxed 32 placings of 2 pairs of endings, and has a work of separation of 2.96 J/m² for this one", "WN ends, before relaxing and in one cell of its face, in N, W at 0.8 Å, N at 2.5 Å", "YMg ends, before relaxing and in one cell of its face, in Y, Mg at 1.9 Å"], "other_endings": [], "bonding": "shortest distance across 2.15 Å (Y–N, the film's atom first); contacts within 1.17 times their covalent radii and 0.7 Å of both atoms' shortest: Y–N 12.2 per nm² at 2.15–2.51 Å, Y–W 5.4 per nm² at 2.94–2.96 Å", "structure": {"cell_A": [[8.535, 0.0, 0.0], [0.0, 8.663, 0.0], [0.0, 0.0, 40.32]], "symbols": "W N W N W N W N W N W N W N W N W N W N W N W N W N W N W N W N W N W N W N W N W N W N W N W N W N W N W N W N W N W N W N W N W N W N W N W N W N W N W N W N W N W N W N W N W N Mg Y Mg Y Mg Y Mg Y Mg Y Mg Y Mg Y Mg Y Mg Y Mg Y Mg Y Mg Y Mg Y Mg Y Mg Y Mg Y Mg Y Mg Y Mg Y Mg Y", "substrate_atoms": 90, "positions_from_the_learned_potential_A": [[0.0, 8.66, 7.3], [1.42, 1.44, 8.01], [1.42, 8.66, 9.66], [2.84, 1.45, 10.51], [0.0, 0.0, 12.14], [1.42, 1.44, 12.96], [1.42, 0.0, 14.61], [2.85, 1.47, 15.39], [0.0, 8.66, 17.09], [1.43, 1.43, 17.84], [0.0, 2.89, 7.3], [1.42, 4.33, 8.01], [1.42, 2.89, 9.66], [2.84, 4.33, 10.51], [0.0, 2.89, 12.14], [1.42, 4.33, 12.96], [1.42, 2.88, 14.59], [2.84, 4.31, 15.41], [8.52, 2.89, 17.0], [1.4, 4.24, 17.86], [0.0, 5.77, 7.3], [1.42, 7.22, 8.01], [1.42, 5.77, 9.66], [2.84, 7.22, 10.51], [0.0, 5.78, 12.14], [1.42, 7.22, 12.96], [1.43, 5.77, 14.6], [2.84, 7.21, 15.39], [0.01, 5.77, 17.0], [1.42, 7.2, 17.84], [2.85, 8.66, 7.3], [4.27, 1.44, 8.01], [4.27, 8.66, 9.66], [5.69, 1.45, 10.51], [2.84, 0.0, 12.14], [4.27, 1.44, 12.96], [4.26, 8.66, 14.58], [5.69, 1.45, 15.39], [2.86, 8.66, 17.0], [4.35, 1.41, 17.86], [2.85, 2.89, 7.3], [4.27, 4.33, 8.01], [4.27, 2.89, 9.66], [5.69, 4.33, 10.51], [2.84, 2.89, 12.14], [4.27, 4.33, 12.96], [4.28, 2.9, 14.61], [5.7, 4.35, 15.41], [2.85, 2.86, 17.08], [4.27, 4.32, 17.76], [2.85, 5.77, 7.3], [4.27, 7.22, 8.01], [4.27, 5.77, 9.66], [5.69, 7.22, 10.51], [2.84, 5.78, 12.14], [4.27, 7.22, 12.96], [4.25, 5.76, 14.61], [5.68, 7.19, 15.39], [2.83, 5.76, 17.07], [4.19, 7.24, 17.86], [5.69, 8.66, 7.3], [7.11, 1.44, 8.01], [7.11, 8.66, 9.66], [8.53, 1.45, 10.51], [5.69, 0.0, 12.14], [7.11, 1.44, 12.96], [7.11, 8.66, 14.61], [8.53, 1.44, 15.4], [5.67, 8.66, 17.0], [7.12, 1.45, 17.84], [5.69, 2.89, 7.3], [7.11, 4.33, 8.01], [7.11, 2.89, 9.66], [8.53, 4.33, 10.51], [5.69, 2.89, 12.14], [7.11, 4.33, 12.96], [7.1, 2.89, 14.6], [8.53, 4.33, 15.37], [5.71, 2.89, 17.07], [7.14, 4.41, 17.86], [5.69, 5.77, 7.3], [7.11, 7.22, 8.01], [7.11, 5.77, 9.66], [8.53, 7.22, 10.51], [5.69, 5.78, 12.14], [7.11, 7.22, 12.96], [7.11, 5.78, 14.59], [0.0, 7.23, 15.4], [5.69, 5.79, 17.08], [7.11, 7.22, 17.84], [1.72, 5.19, 33.02], [2.57, 7.79, 31.11], [1.72, 5.2, 29.22], [2.57, 7.79, 27.38], [1.72, 5.2, 25.5], [2.56, 7.79, 23.66], [1.67, 5.22, 21.82], [2.61, 7.64, 19.77], [3.43, 1.73, 33.02], [4.28, 4.33, 31.11], [3.43, 1.73, 29.22], [4.28, 4.33, 27.38], [3.42, 1.73, 25.5], [4.28, 4.33, 23.65], [3.4, 1.68, 21.83], [4.28, 4.34, 19.92], [6.84, 3.46, 33.02], [7.69, 6.06, 31.11], [6.84, 3.46, 29.22], [7.69, 6.06, 27.38], [6.84, 3.46, 25.5], [7.68, 6.06, 23.66], [6.88, 3.42, 21.82], [7.53, 6.01, 19.75], [0.01, 8.66, 33.02], [0.86, 2.59, 31.11], [0.01, 8.66, 29.22], [0.86, 2.6, 27.38], [0.01, 8.66, 25.5], [0.87, 2.59, 23.66], [0.0, 8.66, 21.75], [1.03, 2.64, 19.76], [5.13, 6.92, 33.02], [5.98, 0.86, 31.11], [5.13, 6.93, 29.22], [5.98, 0.86, 27.38], [5.13, 6.93, 25.5], [5.99, 0.87, 23.66], [5.16, 6.98, 21.82], [5.94, 1.01, 19.77]], "relaxed_positions_A": [[0.0, 8.66, 7.3], [1.42, 1.44, 8.01], [1.42, 8.66, 9.66], [2.84, 1.45, 10.51], [0.0, 0.0, 12.14], [1.42, 1.44, 12.96], [1.46, 0.01, 14.62], [2.86, 1.51, 15.39], [-0.0, 8.66, 17.12], [1.44, 1.44, 17.86], [0.0, 2.89, 7.3], [1.42, 4.33, 8.01], [1.42, 2.89, 9.66], [2.84, 4.33, 10.51], [0.0, 2.89, 12.14], [1.42, 4.33, 12.96], [1.39, 2.88, 14.59], [2.83, 4.28, 15.42], [8.54, 2.89, 17.0], [1.39, 4.24, 17.89], [0.0, 5.77, 7.3], [1.42, 7.22, 8.01], [1.42, 5.77, 9.66], [2.84, 7.22, 10.51], [0.0, 5.78, 12.14], [1.42, 7.22, 12.96], [1.43, 5.77, 14.64], [2.83, 7.2, 15.39], [-0.01, 5.78, 17.0], [1.41, 7.21, 17.86], [2.85, 8.66, 7.3], [4.27, 1.44, 8.01], [4.27, 8.66, 9.66], [5.69, 1.45, 10.51], [2.84, 0.0, 12.14], [4.27, 1.44, 12.96], [4.27, 8.66, 14.63], [5.7, 1.47, 15.39], [2.86, 8.67, 16.99], [4.35, 1.41, 17.88], [2.85, 2.89, 7.3], [4.27, 4.33, 8.01], [4.27, 2.89, 9.66], [5.69, 4.33, 10.51], [2.84, 2.89, 12.14], [4.27, 4.33, 12.96], [4.3, 2.91, 14.62], [5.7, 4.38, 15.42], [2.84, 2.88, 17.1], [4.27, 4.33, 17.79], [2.85, 5.77, 7.3], [4.27, 7.22, 8.01], [4.27, 5.77, 9.66], [5.69, 7.22, 10.51], [2.84, 5.78, 12.14], [4.27, 7.22, 12.96], [4.23, 5.76, 14.62], [5.68, 7.15, 15.38], [2.84, 5.77, 17.09], [4.19, 7.25, 17.88], [5.69, 8.66, 7.3], [7.11, 1.44, 8.01], [7.11, 8.66, 9.66], [8.53, 1.45, 10.51], [5.69, 0.0, 12.14], [7.11, 1.44, 12.96], [7.08, 8.65, 14.62], [8.53, 1.39, 15.42], [5.68, 8.66, 16.99], [7.12, 1.46, 17.86], [5.69, 2.89, 7.3], [7.11, 4.33, 8.01], [7.11, 2.89, 9.66], [8.53, 4.33, 10.51], [5.69, 2.89, 12.14], [7.11, 4.33, 12.96], [7.11, 2.89, 14.64], [8.53, 4.33, 15.35], [5.7, 2.9, 17.09], [7.14, 4.43, 17.89], [5.69, 5.77, 7.3], [7.11, 7.22, 8.01], [7.11, 5.77, 9.66], [8.53, 7.22, 10.51], [5.69, 5.78, 12.14], [7.11, 7.22, 12.96], [7.15, 5.79, 14.59], [0.01, 7.28, 15.42], [5.69, 5.79, 17.1], [7.09, 7.22, 17.86], [1.71, 5.19, 32.96], [2.57, 7.79, 31.05], [1.71, 5.2, 29.16], [2.57, 7.8, 27.31], [1.71, 5.2, 25.43], [2.55, 7.78, 23.62], [1.67, 5.21, 21.84], [2.61, 7.65, 19.76], [3.42, 1.73, 32.96], [4.27, 4.33, 31.05], [3.42, 1.73, 29.16], [4.27, 4.33, 27.31], [3.42, 1.73, 25.43], [4.27, 4.33, 23.61], [3.4, 1.69, 21.84], [4.27, 4.33, 19.94], [6.84, 3.46, 32.96], [7.69, 6.06, 31.05], [6.83, 3.46, 29.16], [7.69, 6.06, 27.31], [6.83, 3.46, 25.43], [7.67, 6.08, 23.62], [6.88, 3.45, 21.84], [7.56, 6.04, 19.76], [0.01, 8.66, 32.96], [0.86, 2.59, 31.05], [0.01, 8.66, 29.16], [0.86, 2.6, 27.31], [0.0, 8.66, 25.43], [0.87, 2.58, 23.62], [0.0, 8.66, 21.75], [0.99, 2.62, 19.77], [5.13, 6.93, 32.96], [5.98, 0.86, 31.05], [5.13, 6.93, 29.16], [5.98, 0.86, 27.31], [5.13, 6.93, 25.43], [5.99, 0.88, 23.62], [5.15, 6.97, 21.84], [5.93, 1.01, 19.76]], "largest_force_eV_per_A": 0.073}, "run_times": ["structure search with the learned potential PET-MAD and D3 (130 atoms): 164 s on 16 vCPUs (Intel Xeon).", "r²SCAN+rVV10 relaxation of a slab in our DFT code, 3 runs (40 to 130 atoms): 38 to 218 s each on 16 vCPUs (AMD EPYC).", "r²SCAN+rVV10 single point of a slab in our DFT code, 3 runs (40 to 130 atoms): 34 to 224 s each on 16 vCPUs (AMD EPYC)."]}